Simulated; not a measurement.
{"formula": "Sr2Ir4Ge3As", "space_group": "P-4m2", "property": "Bader charges", "method": {"name": "r²SCAN, with Bader's analysis of the density", "program": "our DFT code", "known_error": "In our tests on over 100 crystals, our DFT code's and VASP's mean charges of an element differed by 0.01 e in the median, and by about 0.3 e at most, in perchlorates, where our DFT code's match a calculation with all the electrons."}, "notes": ["Sites are numbered by element in the order of the structure's list, and are given only where an element's atoms differ by 0.05 e or more.", "A Bader charge is not an oxidation state: in a salt it's usually smaller, and in an alloy it also counts how the atoms share the space.", "Our own script averages the atoms' charges, and gives any maximum of the density on a bond between two like atoms of a non-metal or metalloid to those atoms.", "Electrons between the atoms, as in an electride, count as an atom's unless the density has a maximum there.", "The values leave out spin–orbit coupling."], "structure": {"cell": {"a": 4.326, "c": 10.052}, "sites": [["Sr", "2g", 0, 0.5, 0.253], ["Ir", "1a", 0, 0, 0], ["Ir", "1b", 0.5, 0.5, 0], ["Ir", "2g", 0, 0.5, 0.6213], ["Ge", "1c", 0.5, 0.5, 0.5], ["Ge", "2g", 0, 0.5, 0.8725], ["As", "1d", 0, 0, 0.5]], "relaxed_in": "r²SCAN", "starting_structure": "a calculated one from the Alexandria database"}, "values": {"mean_charges_e": {"Sr": 1.41, "Ir": -0.94, "Ge": 0.32, "As": -0.02}, "charges_of_unlike_sites_e": {"Ir1": -0.82, "Ir2": -0.83, "Ir3": -1.05, "Ge1": 0.38, "Ge2": 0.29}, "mean_basin_volumes_Å3": {"Sr": 16.9, "Ir": 22.8, "Ge": 15.5, "As": 16.9}}, "ground_state": {"method": "r²SCAN", "program": "our DFT code", "energy_above_hull_meV_per_atom": 57, "magnetic_order": "none"}, "run_times": {"this_property": ["Our DFT code, r²SCAN single point with Bader charges (10 atoms, 486 k-points): 51 s on 4 vCPUs (AMD EPYC)."]}}